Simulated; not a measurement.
{"formula": "K2AgMnCl5", "space_group": "Cmc2_1", "property": "electric field gradients and quadrupole couplings", "method": {"name": "r²SCAN+U+rVV10 (U = 1.7 eV on Mn)", "program": "dft", "known_error": "In our tests on 74 crystals, none a known magnet or with a U, 83 quadrupole couplings lay typically 10% from the measured ones, but small ones can be far off, and in four salts with nearly degenerate d orbitals Fe's Mössbauer splittings were mostly 1.6 to 3 times too large."}, "notes": ["The gradients are for atoms at rest. Vzz is the tensor's principal value of largest size. A coupling is the size of eQVzz/h, for the isotope's tabulated quadrupole moment Q (Stone, IAEA, INDC(NDS)-0833, 2021). A site's number counts its element's sites in the structure's order.", "The gradients are those of the magnetic state, whose order, uneven filling of the orbitals or slight distortion can give a site a gradient or an asymmetry that the structure's symmetry forbids. Where it makes a site's atoms differ, the largest is given. An NQR line leaves out the hyperfine field of that order, which would split it.", "The remaining notes are on the crystal's structure and ground state.", "In our tests on five chlorides and bromides, the gap in r²SCAN with a U was up to 1.5 eV too narrow.", "r²SCAN+U+rVV10 can choose the wrong magnetic order, or give one to a crystal that really has none."], "caution": "The crystal's structure or ground state is in some doubt; see the notes after the results.", "structure": {"cell": {"a": 4.188, "b": 18.137, "c": 11.844}, "sites": [["K", "4a", 0, 0.1267, 0], ["K", "4a", 0, 0.1092, 0.3721], ["Ag", "4a", 0, 0.2275, 0.6718], ["Mn", "4a", 0, 0.4112, 0.2127], ["Cl", "4a", 0, 0.0372, 0.6396], ["Cl", "4a", 0, 0.3177, 0.0436], ["Cl", "4a", 0, 0.2968, 0.3287], ["Cl", "4a", 0, 0.3657, 0.6846], ["Cl", "4a", 0, 0.4807, 0.3887]], "relaxed_in": "r²SCAN+U+rVV10 (U = 1.7 eV on Mn)", "starting_structure": "a calculated one from the Alexandria database"}, "values": {"sites": {"K1": {"Vzz_1e21_V_per_m2": 1.06, "asymmetry": 0.73, "isotope": "39K", "quadrupole_coupling_size_MHz": 1.54, "highest_NQR_line_MHz": 0.835}, "K2": {"Vzz_1e21_V_per_m2": 0.72, "asymmetry": 0.72, "isotope": "39K", "quadrupole_coupling_size_MHz": 1.05, "highest_NQR_line_MHz": 0.57}, "Ag": {"Vzz_1e21_V_per_m2": 4.94, "asymmetry": 0.59}, "Mn": {"Vzz_1e21_V_per_m2": -2.19, "asymmetry": 0.11, "isotope": "55Mn", "quadrupole_coupling_size_MHz": 17.4, "highest_NQR_line_MHz": 5.22}, "Cl1": {"Vzz_1e21_V_per_m2": -7.93, "asymmetry": 0.75, "Vzz_axis": "at 88° to its shortest bond (to Mn)", "isotope": "35Cl", "quadrupole_coupling_size_MHz": 15.7, "highest_NQR_line_MHz": 8.53}, "Cl2": {"Vzz_1e21_V_per_m2": -3.16, "asymmetry": 0.26, "Vzz_axis": "at 73° to its shortest bond (to Mn)", "isotope": "35Cl", "quadrupole_coupling_size_MHz": 6.25, "highest_NQR_line_MHz": 3.16}, "Cl3": {"Vzz_1e21_V_per_m2": -5.1, "asymmetry": 0.4, "Vzz_axis": "at 79° to its shortest bond (to Mn)", "isotope": "35Cl", "quadrupole_coupling_size_MHz": 10.1, "highest_NQR_line_MHz": 5.17}, "Cl4": {"Vzz_1e21_V_per_m2": 6.27, "asymmetry": 0.1, "Vzz_axis": "towards a neighbouring Ag", "isotope": "35Cl", "quadrupole_coupling_size_MHz": 12.4, "highest_NQR_line_MHz": 6.2}, "Cl5": {"Vzz_1e21_V_per_m2": 5.98, "asymmetry": 0.26, "Vzz_axis": "towards a neighbouring Mn", "isotope": "35Cl", "quadrupole_coupling_size_MHz": 11.8, "highest_NQR_line_MHz": 5.98}}}, "ground_state": {"method": "r²SCAN+U+rVV10", "program": "dft", "energy_above_hull_meV_per_atom": 32, "magnetic_order": "antiferromagnetic"}, "notes_on_the_results": {"notes": ["By Löwdin's projections, Cl1's p orbital along the axis of Vzz holds 1.95 electrons, and the two across it 1.85 each on average; Cl4's p orbital along the axis of Vzz holds 1.86 electrons, and the two across it 1.94 each on average; Cl5's p orbital along the axis of Vzz holds 1.85 electrons, and the two across it 1.94 each on average. These counts move charge from anions to cations, so they compare only between sites with like neighbours, and to about 0.03 electron. In our tests an imbalance of under 0.2 electron followed the gradient poorly.", "The remaining notes are on the crystal's structure and ground state.", "The crystal's relaxation moved far from the starting structure."]}, "run_times": {"this_property": ["r²SCAN+U+rVV10 single point with electric field gradients (36 atoms, 40 k-points, spin-polarised): 2.0 min on 16 vCPUs (Intel Xeon).", "r²SCAN+U+rVV10 single point (36 atoms, 40 k-points, spin-polarised): 2.1 min on 16 vCPUs (Intel Xeon).", "Together these used 65 vCPU-minutes."]}}